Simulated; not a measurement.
{"formula": "CuInGa4Te8", "space_group": "P-42m", "property": "refractive index and optical absorption", "method": {"name": "r²SCAN+rVV10 by independent particles, moved to HSE06's gap, without excitons, local fields, phonons or spin–orbit coupling", "program": "dft", "known_error": "In our tests on 54 crystals with direct gaps over 1.2 eV, it missed the refractive index measured below the gap by 3% on average, while Abbe numbers were about a quarter too high, and absorption near the edge was often only half the measured."}, "notes": ["If p, d or f levels of Te form a band edge, spin–orbit coupling mixes them, which can shrink the spread between polarisations.", "The onsets share the error of HSE06's gap. In our tests on 80 compounds of Cu or Ag, HSE06 missed the measured gap by 0.35 eV on average, and was usually too narrow.", "The remaining notes are on the crystal's structure and ground state.", "r²SCAN+rVV10 puts Cu's and Ag's filled d levels too high, so such a compound's gap is typically 0.6 to 1.1 eV too narrow, and can close.", "With spin–orbit coupling a gap in r²SCAN+rVV10 is usually too narrow, so it needn't be nearer the real one than the gap without."], "caution": "Some of these results are doubtful; see the notes after them.", "structure": {"cell": {"a": 5.932, "c": 12.141}, "sites": [["Cu", "1a", 0, 0, 0], ["In", "1b", 0.5, 0.5, 0.5], ["Ga", "4m", 0, 0.5, 0.2377], ["Te", "4n", 0.2207, 0.2207, 0.3743], ["Te", "4n", 0.2622, 0.2622, 0.8902]], "relaxed_in": "r²SCAN+rVV10", "starting_structure": "a calculated one, made by putting other elements into a structure from the Materials Project or the Crystallography Open Database and relaxing it with the learned potential PET-OMat"}, "values": {"refractive_index_at_long_wavelengths": 3.17, "electronic_permittivity": 10.0, "refractive_index_at_589_nm": 3.65, "refractive_index_at_589_nm_by_polarisation": {"across c": 3.48, "along c": 3.98}, "birefringence_at_long_wavelengths": 0.056, "birefringence_at_589_nm": 0.505, "abbe_number": null, "onset_of_direct_absorption_at_1_per_μm_eV": 1.22, "onset_above_band_gap_eV": 0.19, "onset_of_direct_absorption_at_10_per_μm_eV": 2.0, "direct_absorption_at_589_nm_per_μm": 10, "efficiency_of_an_ideal_solar_cell_0.5_μm_thick_by_direct_absorption_percent": 27.3}, "ground_state": {"method": "r²SCAN+rVV10", "program": "dft", "energy_above_hull_meV_per_atom": 11, "magnetic_order": "none"}, "notes_on_the_results": {"notes": ["Every transition is moved up by 0.45 eV, which makes the least direct gap 1.07 eV, as in HSE06. The band gap in HSE06 is 1.03 eV, and without phonons nothing is absorbed between the two.", "The transition across r²SCAN+rVV10's least direct gap, at Γ, is allowed: its Kane energy 2|p|²/m is 1.95 eV, as a mean over polarisations (2.9 across c and 0.00 along c). That is summed over the 2 transitions within about 0.03 eV of the lowest.", "Some polarisation reaches 1 per μm at 1.13 eV, and at 1.33 eV all of them do, a spread of 0.20 eV. By axis, it is first reached at 1.13 eV across c and 1.33 eV along c.", "Up to 8 eV, the mean ε₂, smoothed by 0.1 eV, has peaks of 9.7 at 3.2 eV and 15 at 4.6 eV.", "Light of 589 nm lies above the direct gap, so the index there is the real part of a complex one, which we haven't tested and which can change fast with the wavelength. The mean index rises by 0.0213 from 656 to 486 nm, for an Abbe number of 124.7, which doesn't count, since the crystal absorbs at or near those wavelengths.", "Sunlight (AM1.5G) offers 46.5 mA/cm² above the band gap of 1.03 eV, of which a film 500 nm thick on a mirror, with no reflection at its front, absorbs 40.3. With only the radiative loss of a perfect absorber with that gap, a film's efficiency would be 27.3%.", "Spin–orbit coupling, which is left out, narrows the least direct gap by 0.23 eV, and may move the onsets by as much."]}, "run_times": {"this_property": ["HSE06 single point with band energies (14 atoms, 75 k-points, bands at 5 k-points): 97 s on 16 vCPUs (AMD EPYC).", "HSE06 single point (14 atoms, 75 k-points): 3.2 min on 16 vCPUs (AMD EPYC).", "r²SCAN+rVV10 single point with independent-particle optics, 2 runs (14 atoms, 72 k-points): 73 s (1 k-point for the optics, 23 empty bands) and 13 min (75 empty bands, k·p interpolation between the k-points) on 4 vCPUs (AMD EPYC).", "Together these used 2.2 vCPU-hours."]}}